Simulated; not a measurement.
{"material": "HfZn₂ on AlN(0001)", "family": "contacts to nitride semiconductors", "design": {"semiconductor": "AlN", "face": "(0001)", "contact": "HfZn2"}, "name": "HfZn₂ on AlN(0001)", "semiconductor": "AlN", "semiconductor_face": "(0001)", "contact": "HfZn2", "contact_structure": "relaxed from COD 7221109", "contact_space_group": "Fd-3m", "spin": "none, so any magnetic order is left out", "terminating_element": null, "segregated_element": null, "method": "Periodic cells of alternating semiconductor and contact, each with two interfaces and its own orientation of the contact, which takes the strain. The learned potential PET-MAD chose each cell's endings and arrangement. Our DFT code then relaxed all but the semiconductor's middle in r²SCAN (PAW, 480 eV). A barrier joins r²SCAN's Fermi level to the bulk's HSE06 band edges through the electrostatic potential in that middle, with spin–orbit coupling in the valence edge. It is the named face's, and the interface energy is the mean of that face's and the opposite one's. The interface energy is against the bulk semiconductor and the strained contact, whose strain energy is the learned potential's, at the chemical potentials given, which are in the middle of any range that is left free, and against the pure element for any added atoms. That with no reservoir has each cell at the potentials that favour it least, of those that the two crystals allow. A relaxation has settled once its forces are under 0.12 eV/Å and the next step promises under 0.03 eV, or once they are under 0.35 eV/Å and two steps have gained under 0.03 eV.", "check_against_measurements": {"summary": "This method failed its comparison with measurements on such contacts. Against published electron barriers of 13 contacts on GaN and AlN, it was 1.16 eV off (root mean square), though studies of n-type and p-type layers differ by more than that among themselves. Within one study, the difference between two contacts was 1.00 eV off, which is worse than the 0.42 eV of predicting none. AlGaN₂, BN, most compounds and interface energies are unchecked. That comparison came before the search was made to favour stoichiometric faces, and a rerun of most of its cases was still worse than predicting none. The calculated gaps of GaN and AlN are 3.15 and 5.61 eV, against a measured 3.43 (Liu et al., MRS Proceedings) and 6.02 (Physical Review B 82, 075208, 2010). So these values are this method's, and aren't known to be a real contact's.", "properties": {}}, "notes": ["with one cell, the barrier is that of the arrangement found, and another search could give a different one", "on this polar face the barrier is rough, as the potential's slope in the semiconductor's middle is followed in a straight line to the face", "every interface is clean and at 0 K; the search lets the outer 3 to 4 Å of each crystal mix, which for a reactive metal can take up most or all of the contact, as that may be only 11 Å thick", "the search is short and can miss the lowest arrangement, and the barriers have no image lowering or band bending", "the k-mesh is shifted to leave out the zone's centre, so states at a band's very edge aren't sampled; a negative barrier means that the Fermi level lies in the band, and its size is rough", "VASP supplied the band edges' small steps from the k-mesh to the true extrema, and the spin–orbit shift", "in choosing the cells, any more or less N than a stoichiometric face has was priced at whichever end of the semiconductor's range of chemical potentials favours it least", "the search could add or remove outer atoms, so the element that meets the contact needn't be the one that usually ends this face"], "electron_barrier_eV": 2.06, "hole_barrier_eV": 3.55, "hse06_band_gap_eV": 5.61, "interface_energy_J_per_m2": 0.77, "interface_energy_with_no_reservoir_J_per_m2": 1.36, "values_are": "means over the cells", "cells_without_a_result": 0, "barrier_standard_error_eV": 0.27, "barrier_standard_error_is": "from the 0.27 eV by which such a contact's cells usually scatter", "chemical_potentials_against_the_elements_eV": {"Al": -1.63, "N": -1.63, "Hf": -0.38, "Zn": -0.19}, "cells": [{"contact_face": "(111)", "contact_strains_percent": [4.5, 4.5], "area_angstrom2": 25.1, "formula": "Al26Hf6N27Zn13", "electron_barrier_eV": 2.06, "hole_barrier_eV": 3.55, "interface_energy_J_per_m2": 0.77, "rough_electron_barrier_at_the_opposite_face_eV": 2.97, "k_mesh": [6, 6, 1], "largest_force_eV_per_angstrom": 0.028, "relaxation_settled": true, "thickest_mixed_layer_angstrom": 0.0, "contact_atoms": 19, "contact_atoms_over_3.6_angstrom_from_the_semiconductors": 12, "structure_from_the_learned_potential": {"lattice_angstrom": [[0.0, 5.38, 0.0], [-4.659, -2.69, 0.0], [-1.537, -0.875, 34.889]], "species": ["Zn", "Zn", "Zn", "Hf", "Zn", "Zn", "N", "N", "N", "Al", "Al", "Al", "N", "N", "N", "Al", "Al", "Al", "N", "N", "N", "Al", "Al", "Al", "N", "N", "N", "Al", "Al", "Al", "N", "N", "N", "Al", "Al", "Al", "N", "N", "N", "Al", "Al", "Al", "N", "N", "N", "Al", "Al", "Al", "N", "N", "N", "Al", "Al", "Al", "N", "N", "N", "Al", "Al", "Hf", "Zn", "Zn", "Zn", "Hf", "Zn", "Hf", "Zn", "Zn", "Zn", "Hf", "Zn", "Hf"], "cartesian_positions_angstrom": [[-2.362, -1.315, -14.14], [-4.626, 0.0, -14.135], [-2.356, 1.302, -14.135], [-4.663, 2.685, -12.484], [-1.562, 2.685, -12.181], [-3.11, -0.011, -12.127], [-4.66, 2.688, -10.393], [-1.553, 2.685, -10.207], [-3.105, -0.003, -10.175], [-1.555, 4.473, -9.657], [-3.101, 1.792, -9.659], [-0.004, 1.795, -9.657], [-1.538, 4.486, -7.776], [-3.119, 1.802, -7.777], [-0.002, 1.777, -7.776], [-3.105, -0.001, -7.18], [-1.554, 2.688, -7.174], [-0.0, -0.001, -7.148], [-3.107, -0.001, -5.285], [0.0, -0.002, -5.265], [-1.553, 2.689, -5.281], [0.0, 1.794, -4.676], [-1.556, 4.482, -4.676], [-3.104, 1.791, -4.675], [0.0, 1.793, -2.781], [-1.553, 4.483, -2.781], [-3.106, 1.793, -2.781], [-3.106, 0.0, -2.193], [0.0, 0.0, -2.193], [-1.553, 2.69, -2.193], [-3.106, 0.0, -0.294], [0.0, 0.0, -0.294], [-1.553, 2.69, -0.294], [0.0, 1.793, 0.294], [-1.553, 4.483, 0.294], [-3.106, 1.793, 0.294], [0.0, 1.793, 2.193], [-1.553, 4.483, 2.193], [-3.106, 1.793, 2.193], [-3.106, 0.0, 2.781], [0.0, 0.0, 2.781], [-1.553, 2.69, 2.781], [-3.107, -0.001, 4.692], [-0.002, 0.0, 4.692], [-1.55, 2.691, 4.692], [0.0, 1.793, 5.264], [-1.554, 4.484, 5.263], [-3.106, 1.794, 5.256], [-3.105, 1.794, 7.166], [-1.553, -0.895, 7.183], [0.001, 1.794, 7.184], [-1.56, 2.688, 7.734], [-4.652, 2.686, 7.735], [-3.105, 0.01, 7.736], [-1.543, 2.697, 9.657], [-3.108, -0.014, 9.66], [-0.013, 0.008, 9.66], [-0.003, 1.794, 10.269], [-1.554, -0.897, 10.285], [-3.107, 1.795, 10.69], [-0.794, 0.516, 12.696], [-0.712, 3.139, 12.698], [-3.142, -0.936, 12.701], [-3.102, 1.801, 14.115], [-1.545, -0.884, 14.676], [-4.655, -0.887, 15.209], [-2.324, 3.149, 16.714], [-2.326, 0.464, 16.716], [-4.65, 1.809, 16.716], [0.005, 1.808, 18.242], [-3.099, 1.808, 18.768], [-1.548, -0.884, 19.26]]}, "structure_relaxed_in_r2scan": {"lattice_angstrom": [[0.0, 5.38, 0.0], [-4.659, -2.69, 0.0], [-1.56, -0.907, 34.903]], "species": ["Zn", "Zn", "Zn", "Hf", "Zn", "Zn", "N", "N", "N", "Al", "Al", "Al", "N", "N", "N", "Al", "Al", "Al", "N", "N", "N", "Al", "Al", "Al", "N", "N", "N", "Al", "Al", "Al", "N", "N", "N", "Al", "Al", "Al", "N", "N", "N", "Al", "Al", "Al", "N", "N", "N", "Al", "Al", "Al", "N", "N", "N", "Al", "Al", "Al", "N", "N", "N", "Al", "Al", "Hf", "Zn", "Zn", "Zn", "Hf", "Zn", "Hf", "Zn", "Zn", "Zn", "Hf", "Zn", "Hf"], "cartesian_positions_angstrom": [[-2.343, -1.308, -14.121], [-4.619, -0.004, -14.124], [-2.354, 1.31, -14.12], [-4.658, 2.691, -12.505], [-1.558, 2.681, -12.136], [-3.108, -0.006, -12.085], [-4.66, 2.689, -10.387], [-1.554, 2.689, -10.159], [-3.106, -0.001, -10.124], [-1.549, 4.481, -9.658], [-3.109, 1.797, -9.658], [-0.004, 1.789, -9.658], [-1.535, 4.49, -7.752], [-3.122, 1.806, -7.752], [-0.004, 1.771, -7.752], [-3.107, -0.0, -7.191], [-1.553, 2.689, -7.182], [-0.001, -0.001, -7.142], [-3.106, -0.001, -5.278], [-0.0, 0.0, -5.25], [-1.554, 2.689, -5.273], [0.0, 1.797, -4.684], [-1.556, 4.481, -4.684], [-3.104, 1.79, -4.684], [0.0, 1.793, -2.781], [-1.553, 4.483, -2.781], [-3.106, 1.793, -2.781], [-3.106, 0.0, -2.193], [0.0, 0.0, -2.193], [-1.553, 2.69, -2.193], [-3.106, 0.0, -0.294], [0.0, 0.0, -0.294], [-1.553, 2.69, -0.294], [0.0, 1.793, 0.294], [-1.553, 4.483, 0.294], [-3.106, 1.793, 0.294], [0.0, 1.793, 2.193], [-1.553, 4.483, 2.193], [-3.106, 1.793, 2.193], [-3.106, 0.0, 2.781], [0.0, 0.0, 2.781], [-1.553, 2.69, 2.781], [-3.106, 0.0, 4.684], [-0.0, 0.001, 4.685], [-1.551, 2.691, 4.685], [0.001, 1.794, 5.27], [-1.553, 4.484, 5.268], [-3.105, 1.794, 5.266], [-3.105, 1.794, 7.167], [-1.552, -0.895, 7.174], [0.001, 1.795, 7.178], [-1.558, 2.69, 7.754], [-4.654, 2.687, 7.754], [-3.103, 0.006, 7.755], [-1.532, 2.709, 9.655], [-3.102, -0.023, 9.657], [-0.021, 0.01, 9.655], [-0.001, 1.794, 10.323], [-1.552, -0.893, 10.346], [-3.103, 1.796, 10.672], [-0.827, 0.541, 12.694], [-0.682, 3.15, 12.693], [-3.151, -0.976, 12.695], [-3.111, 1.797, 14.086], [-1.554, -0.89, 14.676], [-4.655, -0.874, 15.235], [-2.328, 3.138, 16.711], [-2.328, 0.464, 16.707], [-4.65, 1.812, 16.705], [0.002, 1.79, 18.284], [-3.114, 1.784, 18.772], [-1.553, -0.903, 19.228]]}}], "notes_on_the_results": {"notes": ["the search could add or remove atoms at the chemical potentials given, as if from a reservoir, and the interface energy includes what that gained; had the two crystals been their only source, with pure elements left over, the same cells would give 1.36 J/m², or less if those elements reacted in turn"]}, "run_times": ["structure search with the learned potential PET-MAD (72 atoms): 432 s on 16 vCPUs (AMD EPYC).", "r²SCAN relaxation in our DFT code (72 atoms): 126 s on 16 vCPUs (Intel Xeon).", "r²SCAN single point in our DFT code (72 atoms): 252 s on 16 vCPUs (Intel Xeon)."]}